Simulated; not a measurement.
{"formula": "PdAuZnAl", "space_group": "P4mm", "property": "electric field gradients and quadrupole couplings", "method": {"name": "r²SCAN", "program": "our DFT code", "known_error": "These runs use's own PAW data, which differ from the ground state's."}, "notes": ["The gradients are for atoms at rest. Vzz is the tensor's principal value of largest size. A coupling is the size of eQVzz/h, for the isotope's tabulated quadrupole moment Q (Stone, IAEA, INDC(NDS)-0833, 2021).", "Spin–orbit coupling is left out, which can move the gradients at and beside Au. In our tests it moved some heavy elements' by next to nothing, and Bi's in Bi₂Se₃ by over half."], "caution": "Some of these results are doubtful; see the notes after them.", "values": {"sites": {"Pd": {"Vzz_1e21_V_per_m2": 1.01, "asymmetry": 0.0, "isotope": "105Pd", "quadrupole_coupling_size_MHz": 16.2, "highest_NQR_line_MHz": 4.85}, "Au": {"Vzz_1e21_V_per_m2": -5.19, "asymmetry": 0.0, "Vzz_axis": "along c (towards a neighbouring Pd)", "isotope": "197Au", "quadrupole_coupling_size_MHz": 68.7, "highest_NQR_line_MHz": 34.3}, "Zn": {"Vzz_1e21_V_per_m2": -0.11, "asymmetry": 0.0, "isotope": "67Zn", "quadrupole_coupling_size_MHz": 0.321, "highest_NQR_line_MHz": 0.096}, "Al": {"Vzz_1e21_V_per_m2": 0.13, "asymmetry": 0.0, "isotope": "27Al", "quadrupole_coupling_size_MHz": 0.45, "highest_NQR_line_MHz": 0.135}}}, "structure": {"cell": {"a": 3.102, "c": 6.198}, "sites": [["Pd", "1a", 0, 0, 0], ["Au", "1a", 0, 0, 0.486], ["Zn", "1b", 0.5, 0.5, 0.7525], ["Al", "1b", 0.5, 0.5, 0.2242]], "relaxed_in": "r²SCAN", "starting_structure": "a calculated one from the Alexandria database"}, "ground_state": {"method": "r²SCAN", "program": "our DFT code", "energy_above_hull_meV_per_atom": 52, "magnetic_order": "none"}, "notes_on_the_results": {"notes": ["By Löwdin's projections in our DFT code, Au's d orbitals hold 9.68 electrons, and dxy + dx²−y² − (dxz + dyz)/2 − dz² is 0.00, with z along the axis of Vzz. These counts move charge from anions to cations, so they compare only between sites with like neighbours, and to about 0.03 electron. A positive imbalance makes Vzz more positive, but uneven p orbitals, which aren't counted, often outweigh it.", "The gradient at Pd is what is left of large parts that cancel. In our repeats of gradients over 0.3 × 10²¹ V/m² that passed our other checks, our DFT code's and VASP's sizes differed by over a quarter at 3 of 36 sites of Pd.", "The gradient at Au is less sure than the known error says. Those of linear gold(I) were 11 to 38% too small, and those of square-planar gold(III) up to 1.9 mm/s off, most of all where the measured one is near zero.", "At Pd, Zn and Al, a coarser mesh of k-points may change the gradient by up to a quarter, or by 0.04 × 10²¹ V/m² where it is small."]}, "run_times": {"this_property": ["Our DFT code, r²SCAN single point with electric field gradients (4 atoms, 16,848 k-points): 2.4 min on 4 vCPUs (Intel Xeon).", "Our DFT code, r²SCAN single point with electric field gradients on a coarser k-mesh as a check (4 atoms, 6,498 k-points): 51 s on 4 vCPUs (Intel Xeon).", "Our DFT code, r²SCAN single point (4 atoms, 3,388 k-points): 28 s on 4 vCPUs (AMD EPYC).", "Together these used 15 vCPU-minutes."]}}